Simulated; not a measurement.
{"series": "Reduction of Mo(V) with n × fluoride, at a net charge of 0, to Mo(IV), with no proton", "what_changes": "the number of ligands, n", "about": "These values are gathered from the members' own records, and the series may have further members that aren't given here. A pair of members is compared in the methods that have both. The methods disagree on it if two put it in opposite orders, each by more than any stated margin, and it's otherwise too close to tell if one is within that margin. Signs are counted likewise. A percentage is null where the mean size is within the margin. Agreement between methods doesn't show that they're right.", "quantities": [{"quantity": "standard potential against the hydrogen electrode, in V, with 12 outer waters", "methods_and_checks": ["Single points in def2-TZVPD and SMD water, with any CCSD(T) in a local approximation (DLPNO) and near its basis limit, on B3LYP-D4's structures and vibrations of the lowest forms that a learned potential proposed, at 25 °C. Any CCSD(T) has ωB97M-V's outer waters. All methods share their arrangements, which scatter by about 6 kJ/mol a solute, so small differences between members may be chance. Against 76 potentials that were measured, or follow from measured constants, ωB97M-V's values with 12 outer waters were 0.20 V off on average (34% of their mean size), with a mean error of +0.12. The other methods' average misses were: PBE0-D3(BJ) 0.19, r²SCAN-D4 0.31, CCSD(T) 0.08 (on 12). Between like-charged cases that differ only in the ion or the ligand, the 104 changes were off by 35% of their measured mean size, and 96% of the 83 of 0.2 V or more had the right sign. Within one oxidation state, the 46 changes were off by 14% of their measured mean size, and 100% of the 35 of 0.2 V or more had the right sign. The check of ωB97M-V, whose marks were 0.3 V, 50% and 85%, was passed."], "members": [{"member": "n = 1", "note": "[MoOF(OH)₂(H₂O)₂] + e⁻ ⇌ [MoF(OH)₄(H₂O)]⁻.", "ωB97M-V": -0.64, "PBE0-D3(BJ)": -0.68, "r²SCAN-D4": -0.92}, {"member": "n = 2", "note": "[MoOF₂(OH)(H₂O)₂] + e⁻ ⇌ [MoF₂(OH)₃(H₂O)]⁻. Its record lists a doubt.", "ωB97M-V": -0.45, "PBE0-D3(BJ)": -0.52, "r²SCAN-D4": -0.75}, {"member": "n = 3", "note": "[MoOF₃(H₂O)₂] + e⁻ ⇌ [MoF₃(OH)₂(H₂O)]⁻.", "ωB97M-V": -0.48, "PBE0-D3(BJ)": -0.55, "r²SCAN-D4": -0.78}, {"member": "n = 5", "note": "[MoF₅(H₂O)] + e⁻ ⇌ [MoF₅(H₂O)]⁻.", "ωB97M-V": 1.12, "PBE0-D3(BJ)": 0.97, "r²SCAN-D4": 0.53}], "agreement": {"margin": 0.05, "all methods": {"on_each_member's_sign": {"agree": 4, "disagree": 0}, "on_each_pair's_order": {"agree": 5, "disagree": 0, "too_close_to_tell": 1}}, "PBE0-D3(BJ) against ωB97M-V": {"on_each_member's_sign": {"agree": 4, "disagree": 0}, "on_each_pair's_order": {"agree": 5, "disagree": 0, "too_close_to_tell": 1}, "mean_difference": -0.0825, "mean_absolute_difference_as_percent_of_the_mean_size": 12.3, "mean_absolute_difference_in_changes_between_members_as_percent_of_their_mean_size": 6.2}, "r²SCAN-D4 against ωB97M-V": {"on_each_member's_sign": {"agree": 4, "disagree": 0}, "on_each_pair's_order": {"agree": 5, "disagree": 0, "too_close_to_tell": 1}, "mean_difference": -0.368, "mean_absolute_difference_as_percent_of_the_mean_size": 54.6, "mean_absolute_difference_in_changes_between_members_as_percent_of_their_mean_size": 17.5}}}, {"quantity": "standard potential against the hydrogen electrode, in V, with no outer waters", "methods_and_checks": ["Single points in def2-TZVPD and SMD water, with any CCSD(T) in a local approximation (DLPNO) and near its basis limit, on B3LYP-D4's structures and vibrations of the lowest forms that a learned potential proposed, at 25 °C. Each species' form was chosen by ωB97M-V, allowing for outer waters, and so needn't be its lowest without them, or in another method. Against 76 potentials that were measured, or follow from measured constants, ωB97M-V's values with no outer waters were 0.47 V off on average (83% of their mean size), with a mean error of +0.43. The other methods' average misses were: PBE0-D3(BJ) 0.36, r²SCAN-D4 0.27, LC-ωPBE-D3(BJ) 0.44, CCSD(T) 0.29 (on 12). Between like-charged cases that differ only in the ion or the ligand, the 104 changes were off by 29% of their measured mean size, and 99% of the 83 of 0.2 V or more had the right sign. Within one oxidation state, the 46 changes were off by 18% of their measured mean size, and 100% of the 35 of 0.2 V or more had the right sign. The check of ωB97M-V, whose marks were 0.3 V, 50% and 85%, was missed."], "members": [{"member": "n = 1", "note": "[MoOF(OH)₂(H₂O)₂] + e⁻ ⇌ [MoF(OH)₄(H₂O)]⁻.", "ωB97M-V": -0.6, "PBE0-D3(BJ)": -0.85, "r²SCAN-D4": -1.06, "LC-ωPBE-D3(BJ)": -0.71}, {"member": "n = 2", "note": "[MoOF₂(OH)(H₂O)₂] + e⁻ ⇌ [MoF₂(OH)₃(H₂O)]⁻. Its record lists a doubt.", "ωB97M-V": -0.35, "PBE0-D3(BJ)": -0.58, "r²SCAN-D4": -0.78, "LC-ωPBE-D3(BJ)": -0.46}, {"member": "n = 3", "note": "[MoOF₃(H₂O)₂] + e⁻ ⇌ [MoF₃(OH)₂(H₂O)]⁻.", "ωB97M-V": -0.28, "PBE0-D3(BJ)": -0.5, "r²SCAN-D4": -0.7, "LC-ωPBE-D3(BJ)": -0.38}, {"member": "n = 4", "note": "[MoOF₃(HF)(H₂O)] + e⁻ ⇌ [MoF₄(OH)(H₂O)]⁻.", "ωB97M-V": 0.43, "PBE0-D3(BJ)": 0.17, "r²SCAN-D4": -0.01, "LC-ωPBE-D3(BJ)": 0.37}, {"member": "n = 5", "note": "[MoF₅(H₂O)] + e⁻ ⇌ [MoF₅(H₂O)]⁻.", "ωB97M-V": 1.19, "PBE0-D3(BJ)": 0.87, "r²SCAN-D4": 0.52, "LC-ωPBE-D3(BJ)": 1.07}], "agreement": {"margin": 0.05, "all methods": {"on_each_member's_sign": {"agree": 4, "disagree": 0, "too_close_to_tell": 1}, "on_each_pair's_order": {"agree": 10, "disagree": 0}}, "PBE0-D3(BJ) against ωB97M-V": {"on_each_member's_sign": {"agree": 5, "disagree": 0}, "on_each_pair's_order": {"agree": 10, "disagree": 0}, "mean_difference": -0.256, "mean_absolute_difference_as_percent_of_the_mean_size": 44.9, "mean_absolute_difference_in_changes_between_members_as_percent_of_their_mean_size": 5.3}, "r²SCAN-D4 against ωB97M-V": {"on_each_member's_sign": {"agree": 4, "disagree": 0, "too_close_to_tell": 1}, "on_each_pair's_order": {"agree": 10, "disagree": 0}, "mean_difference": -0.484, "mean_absolute_difference_as_percent_of_the_mean_size": 84.9, "mean_absolute_difference_in_changes_between_members_as_percent_of_their_mean_size": 12.2}, "LC-ωPBE-D3(BJ) against ωB97M-V": {"on_each_member's_sign": {"agree": 5, "disagree": 0}, "on_each_pair's_order": {"agree": 10, "disagree": 0}, "mean_difference": -0.1, "mean_absolute_difference_as_percent_of_the_mean_size": 17.5, "mean_absolute_difference_in_changes_between_members_as_percent_of_their_mean_size": 3.0}}}]}